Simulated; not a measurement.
{"formula": "Pd3In2Sb2", "space_group": "P2_1/c", "property": "band gap", "method": {"name": "HSE06, without phonons or spin–orbit coupling, but for the values that name the coupling", "program": "dft", "known_error": "In our tests HSE06 closed several narrow gaps, of up to 0.3 eV, and an optical one of 0.75 eV. A zero can also be false where the real crystal has a lower symmetry."}, "caution": "The crystal's structure or ground state is in some doubt; see the notes after the results.", "values": {"band_gap_eV": 0.0, "band_gap_with_spin_orbit_eV": 0.0}, "structure": {"cell": {"a": 6.852, "b": 7.146, "c": 6.83, "beta": 113.23}, "sites": [["Pd", "2a", 0, 0, 0], ["Pd", "4e", 0.2729, 0.0003, 0.7759], ["In", "4e", 0.1385, 0.6647, 0.8874], ["Sb", "4e", 0.3704, 0.169, 0.1628]], "relaxed_in": "r²SCAN", "starting_structure": "a calculated one from the Alexandria database"}, "ground_state": {"method": "r²SCAN", "program": "dft", "energy_above_hull_meV_per_atom": 78, "band_gap_eV": 0.0, "band_gap_with_spin_orbit_eV": 0.0, "magnetic_order": "none"}, "notes_on_the_results": {"notes": ["When HSE06 is made self-consistent with spin–orbit coupling, there is still no gap.", "The remaining notes are on the crystal's structure and ground state.", "The crystal's relaxation moved far from the starting structure."]}, "run_times": {"this_property": ["HSE06 single point with band energies (14 atoms, 48 k-points, bands at 13 k-points): 48 s on 16 vCPUs (AMD EPYC).", "r²SCAN+SOC single point with band energies (14 atoms, 96 k-points, with a search for the band edges over many further k-points): 2.0 min on 16 vCPUs (Intel Xeon).", "HSE06+SOC single point with band energies (14 atoms, 48 k-points, bands at 4 k-points): 9.5 min on 16 vCPUs (Intel Xeon).", "Together these used 3.3 vCPU-hours."]}}